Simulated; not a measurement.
{"series": "Cu adatoms at a close-packed step of metals' bcc (110) faces", "what_changes": "the substrate's metal", "about": "These values are gathered from the members' own records, and the series may have further members that aren't given here. A pair of members is compared in the methods that have both. The methods disagree on it if two put it in opposite orders, each by more than any stated margin, and it's otherwise too close to tell if one is within that margin. Signs are counted likewise. A percentage is null where the mean size is within the margin. Agreement between methods doesn't show that they're right.", "quantities": [{"quantity": "barrier for hopping along the step's foot, in eV", "methods_and_checks": ["Plane-wave PAW in the DFT code. Sites and paths were searched on a learned potential that was corrected to each member's first method, and were converged in every semilocal one, while any hybrid's values are single points. The steps lie only four to six rows apart, and wider terraces weren't tried. That, the slab's thinness and its k-mesh can each move a small value by a large part of itself. A barrier for hopping is the highest saddle on the lowest route that was found from the adatom's lowest site to a copy of it, less that site's energy. Against 5 measured barriers along steps, r²SCAN+rVV10's median error is 35% (0.27 eV), and against 10 measured Ehrlich–Schwoebel barriers it is 0.15 eV (120% of their mean size), with 0.68 eV the worst. PBEsol's are 39% and 136%, and RPBE's 30% and 98%. Always guessing the median measured value would err by 18% and 0.05 eV (44%), so both miss our marks. It was noticed afterwards that one measured descent probably counts from a trap at the step's brink. Counted so, r²SCAN+rVV10's median error falls to 0.10 eV (85%), which still misses. Real steps have kinks, at which descent can be easier."], "members": [{"member": "V(110)", "note": "Its own record lists a doubt.", "PBEsol": 0.272, "RPBE": 0.222}, {"member": "Fe(110)", "RPBE": 0.209, "r²SCAN+rVV10": 0.254}, {"member": "Nb(110)", "note": "Its own record lists a doubt.", "PBEsol": 0.347, "r²SCAN+rVV10": 0.343, "RPBE": 0.291}, {"member": "Mo(110)", "note": "Its own record lists a doubt.", "r²SCAN+rVV10": 0.382, "PBEsol": 0.367, "RPBE": 0.296}, {"member": "Ta(110)", "note": "Its own record lists a doubt.", "PBEsol": 0.373, "r²SCAN+rVV10": 0.387, "RPBE": 0.312}, {"member": "W(110)", "note": "Its own record lists a doubt.", "r²SCAN+rVV10": 0.406, "PBEsol": 0.384, "RPBE": 0.313}]}, {"quantity": "Ehrlich–Schwoebel barrier, by a hop, in eV", "methods_and_checks": ["Plane-wave PAW in the DFT code. Sites and paths were searched on a learned potential that was corrected to each member's first method, and were converged in every semilocal one, while any hybrid's values are single points. The steps lie only four to six rows apart, and wider terraces weren't tried. That, the slab's thinness and its k-mesh can each move a small value by a large part of itself. An Ehrlich–Schwoebel barrier is the descent's saddle less that of the terrace's hop. Against 5 measured barriers along steps, r²SCAN+rVV10's median error is 35% (0.27 eV), and against 10 measured Ehrlich–Schwoebel barriers it is 0.15 eV (120% of their mean size), with 0.68 eV the worst. PBEsol's are 39% and 136%, and RPBE's 30% and 98%. Always guessing the median measured value would err by 18% and 0.05 eV (44%), so both miss our marks. It was noticed afterwards that one measured descent probably counts from a trap at the step's brink. Counted so, r²SCAN+rVV10's median error falls to 0.10 eV (85%), which still misses. Real steps have kinks, at which descent can be easier."], "members": [{"member": "V(110)", "note": "Its own record lists a doubt.", "PBEsol": 0.692, "r²SCAN+rVV10": 0.905, "RPBE": 0.602}, {"member": "Fe(110)", "RPBE": 0.557, "r²SCAN+rVV10": 0.806}, {"member": "Nb(110)", "note": "Its own record lists a doubt.", "PBEsol": 0.454, "r²SCAN+rVV10": 0.514, "RPBE": 0.333}, {"member": "Mo(110)", "note": "Its own record lists a doubt.", "r²SCAN+rVV10": 0.415, "PBEsol": 0.395, "RPBE": 0.288}, {"member": "Ta(110)", "note": "Its own record lists a doubt.", "PBEsol": 0.456, "r²SCAN+rVV10": 0.509, "RPBE": 0.339}, {"member": "W(110)", "note": "Its own record lists a doubt.", "r²SCAN+rVV10": 0.302, "PBEsol": 0.303, "RPBE": 0.201}], "agreement": {"margin": 0.02, "RPBE against r²SCAN+rVV10": {"on_each_member's_sign": {"agree": 6, "disagree": 0}, "on_each_pair's_order": {"agree": 14, "disagree": 0, "too_close_to_tell": 1}, "mean_difference": -0.189, "mean_absolute_difference_as_percent_of_the_mean_size": 32.8, "mean_absolute_difference_in_changes_between_members_as_percent_of_their_mean_size": 33.1}, "PBEsol against r²SCAN+rVV10": {"on_each_member's_sign": {"agree": 5, "disagree": 0}, "on_each_pair's_order": {"agree": 9, "disagree": 0, "too_close_to_tell": 1}, "mean_difference": -0.069, "mean_absolute_difference_as_percent_of_the_mean_size": 13.1, "mean_absolute_difference_in_changes_between_members_as_percent_of_their_mean_size": 35.9}}}, {"quantity": "Ehrlich–Schwoebel barrier, by exchange, in eV", "methods_and_checks": ["Plane-wave PAW in the DFT code. Sites and paths were searched on a learned potential that was corrected to each member's first method, and were converged in every semilocal one, while any hybrid's values are single points. The steps lie only four to six rows apart, and wider terraces weren't tried. That, the slab's thinness and its k-mesh can each move a small value by a large part of itself. An Ehrlich–Schwoebel barrier is the descent's saddle less that of the terrace's hop. Against 5 measured barriers along steps, r²SCAN+rVV10's median error is 35% (0.27 eV), and against 10 measured Ehrlich–Schwoebel barriers it is 0.15 eV (120% of their mean size), with 0.68 eV the worst. PBEsol's are 39% and 136%, and RPBE's 30% and 98%. Always guessing the median measured value would err by 18% and 0.05 eV (44%), so both miss our marks. It was noticed afterwards that one measured descent probably counts from a trap at the step's brink. Counted so, r²SCAN+rVV10's median error falls to 0.10 eV (85%), which still misses. Real steps have kinks, at which descent can be easier."], "members": [{"member": "V(110)", "note": "Its own record lists a doubt.", "PBEsol": 0.424, "RPBE": 0.411}, {"member": "Fe(110)", "RPBE": 0.311, "r²SCAN+rVV10": 0.322}, {"member": "Nb(110)", "note": "Its own record lists a doubt.", "PBEsol": 0.614, "r²SCAN+rVV10": 0.574, "RPBE": 0.712}, {"member": "Mo(110)", "note": "Its own record lists a doubt.", "r²SCAN+rVV10": 0.903, "PBEsol": 0.844, "RPBE": 0.903}, {"member": "Ta(110)", "note": "Its own record lists a doubt.", "PBEsol": 0.794, "r²SCAN+rVV10": 0.784, "RPBE": 0.869}]}, {"quantity": "energy at the step's foot, from the terrace, in eV", "methods_and_checks": ["Plane-wave PAW in the DFT code. Sites and paths were searched on a learned potential that was corrected to each member's first method, and were converged in every semilocal one, while any hybrid's values are single points. The steps lie only four to six rows apart, and wider terraces weren't tried. That, the slab's thinness and its k-mesh can each move a small value by a large part of itself. It is negative where the step's foot binds the adatom more strongly than the terrace does. It wasn't checked against measurements."], "members": [{"member": "V(110)", "note": "Its own record lists a doubt.", "PBEsol": -0.437, "RPBE": -0.262}, {"member": "Fe(110)", "RPBE": -0.297, "r²SCAN+rVV10": -0.346}, {"member": "Nb(110)", "note": "Its own record lists a doubt.", "PBEsol": -0.514, "r²SCAN+rVV10": -0.495, "RPBE": -0.372}, {"member": "Mo(110)", "note": "Its own record lists a doubt.", "r²SCAN+rVV10": -0.609, "PBEsol": -0.595, "RPBE": -0.452}, {"member": "Ta(110)", "note": "Its own record lists a doubt.", "PBEsol": -0.402, "r²SCAN+rVV10": -0.416, "RPBE": -0.264}, {"member": "W(110)", "note": "Its own record lists a doubt.", "r²SCAN+rVV10": -0.507, "PBEsol": -0.504, "RPBE": -0.355}]}, {"quantity": "adsorption energy at the step's foot, in eV", "methods_and_checks": ["Plane-wave PAW in the DFT code. Sites and paths were searched on a learned potential that was corrected to each member's first method, and were converged in every semilocal one, while any hybrid's values are single points. The steps lie only four to six rows apart, and wider terraces weren't tried. That, the slab's thinness and its k-mesh can each move a small value by a large part of itself. An adsorption energy is from the clean slab and the free atom, and is negative where the atom binds. Against 26 measured adsorption energies of metal atoms, nearly all on metals, r²SCAN+rVV10's median error is 26% (0.53 eV; always guessing the measured median gives 15%), and it binds too strongly in 21. That misses our mark of 10%."], "members": [{"member": "V(110)", "note": "Its own record lists a doubt.", "PBEsol": -4.302, "r²SCAN+rVV10": -4.161, "RPBE": -3.397}, {"member": "Fe(110)", "RPBE": -3.185, "r²SCAN+rVV10": -4.097}, {"member": "Nb(110)", "note": "Its own record lists a doubt.", "PBEsol": -4.233, "r²SCAN+rVV10": -4.265, "RPBE": -3.359}, {"member": "Mo(110)", "note": "Its own record lists a doubt.", "r²SCAN+rVV10": -4.301, "PBEsol": -4.28, "RPBE": -3.341}, {"member": "Ta(110)", "note": "Its own record lists a doubt.", "PBEsol": -4.388, "r²SCAN+rVV10": -4.48, "RPBE": -3.505}, {"member": "W(110)", "note": "Its own record lists a doubt.", "r²SCAN+rVV10": -4.429, "PBEsol": -4.393, "RPBE": -3.439}], "agreement": {"margin": 0.02, "all methods": {"on_each_member's_sign": {"agree": 6, "disagree": 0}, "on_each_pair's_order": {"agree": 11, "disagree": 2, "too_close_to_tell": 2}}, "RPBE against r²SCAN+rVV10": {"on_each_member's_sign": {"agree": 6, "disagree": 0}, "on_each_pair's_order": {"agree": 12, "disagree": 2, "too_close_to_tell": 1}, "mean_difference": 0.918, "mean_absolute_difference_as_percent_of_the_mean_size": 21.4, "mean_absolute_difference_in_changes_between_members_as_percent_of_their_mean_size": 50.3}, "PBEsol against r²SCAN+rVV10": {"on_each_member's_sign": {"agree": 5, "disagree": 0}, "on_each_pair's_order": {"agree": 7, "disagree": 2, "too_close_to_tell": 1}, "mean_difference": 0.008, "mean_absolute_difference_as_percent_of_the_mean_size": 1.5, "mean_absolute_difference_in_changes_between_members_as_percent_of_their_mean_size": 60.0}}}]}